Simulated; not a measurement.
{"series": "Al adatoms on faces of Nb", "what_changes": "the face", "about": "These values are gathered from the members' own records, and the series may have further members that aren't given here. A pair of members is compared in the methods that have both. The methods disagree on it if two put it in opposite orders, each by more than any stated margin, and it's otherwise too close to tell if one is within that margin. Signs are counted likewise. A percentage is null where the mean size is within the margin. Agreement between methods doesn't show that they're right.", "quantities": [{"quantity": "barrier for hopping, in the easiest direction, in eV", "methods_and_checks": ["Plane-wave PAW in the DFT code. Sites and paths were searched on a learned potential that was corrected to each member's first method, and were converged in every semilocal one, while any hybrid's values are single points. A barrier for hopping is the highest saddle on the lowest route that was found from the adatom's lowest site to a copy of it, less that site's energy. On flat faces, mostly of metals, r²SCAN+rVV10's barriers have a median error of 26% against 87 measurements, which misses our mark of 20%."], "members": [{"member": "Nb(100)", "r²SCAN+rVV10": 1.216, "PBEsol": 1.149, "RPBE": 1.125}, {"member": "Nb(110)", "r²SCAN+rVV10": 0.288, "PBEsol": 0.3, "RPBE": 0.274}], "agreement": {"margin": 0.02, "all methods": {"on_each_member's_sign": {"agree": 2, "disagree": 0}, "on_each_pair's_order": {"agree": 1, "disagree": 0}}, "PBEsol against r²SCAN+rVV10": {"on_each_member's_sign": {"agree": 2, "disagree": 0}, "on_each_pair's_order": {"agree": 1, "disagree": 0}, "mean_difference": -0.0275, "mean_absolute_difference_as_percent_of_the_mean_size": 5.3, "mean_absolute_difference_in_changes_between_members_as_percent_of_their_mean_size": 8.5}, "RPBE against r²SCAN+rVV10": {"on_each_member's_sign": {"agree": 2, "disagree": 0}, "on_each_pair's_order": {"agree": 1, "disagree": 0}, "mean_difference": -0.0525, "mean_absolute_difference_as_percent_of_the_mean_size": 7.0, "mean_absolute_difference_in_changes_between_members_as_percent_of_their_mean_size": 8.3}}}, {"quantity": "adsorption energy, in eV", "methods_and_checks": ["Plane-wave PAW in the DFT code. Sites and paths were searched on a learned potential that was corrected to each member's first method, and were converged in every semilocal one, while any hybrid's values are single points. An adsorption energy is from the clean slab and the free atom, and is negative where the atom binds. Against 26 measured adsorption energies of metal atoms, nearly all on metals, r²SCAN+rVV10's median error is 26% (0.53 eV; always guessing the measured median gives 15%), and it binds too strongly in 21. That misses our mark of 10%."], "members": [{"member": "Nb(100)", "r²SCAN+rVV10": -4.537, "PBEsol": -4.541, "RPBE": -3.843}, {"member": "Nb(110)", "r²SCAN+rVV10": -3.697, "PBEsol": -3.69, "RPBE": -3.073}], "agreement": {"margin": 0.02, "all methods": {"on_each_member's_sign": {"agree": 2, "disagree": 0}, "on_each_pair's_order": {"agree": 1, "disagree": 0}}, "PBEsol against r²SCAN+rVV10": {"on_each_member's_sign": {"agree": 2, "disagree": 0}, "on_each_pair's_order": {"agree": 1, "disagree": 0}, "mean_difference": 0.0015, "mean_absolute_difference_as_percent_of_the_mean_size": 0.1, "mean_absolute_difference_in_changes_between_members_as_percent_of_their_mean_size": 1.3}, "RPBE against r²SCAN+rVV10": {"on_each_member's_sign": {"agree": 2, "disagree": 0}, "on_each_pair's_order": {"agree": 1, "disagree": 0}, "mean_difference": 0.659, "mean_absolute_difference_as_percent_of_the_mean_size": 16.0, "mean_absolute_difference_in_changes_between_members_as_percent_of_their_mean_size": 8.3}}}]}